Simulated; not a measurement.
{"formula": "PbYInCl6", "space_group": "P-31c", "property": "orbital make-up of the electronic states", "method": {"name": "r²SCAN+rVV10, with Löwdin's projections of the states", "program": "our DFT code", "known_error": "In our tests on 61 crystals, our DFT code and VASP agreed within 0.05 eV on a centre and 1 point on a share nine times in ten, but another choice of orbitals often changes a share by 10 to 60% of itself, and typically moves a centre by 0.1 eV, or by 0.3 for an early metal's d and 0.7 for a metal's p."}, "notes": ["Our DFT code projects the states on free atoms' orbitals, made orthogonal by Löwdin's method, and our own script averages over energy, so counts and shares are approximate.", "A shell's centre is the mean energy of the middle 80% of its filled states, over all its element's atoms, and its marks are the means around their 10% and 90% points. Its count includes its share of the bonds, so a formally empty shell has one too.", "Energies are from the valence-band top, and states are counted down to −17 eV. A shell may have gaps between its marks, so its centre is a mean and needn't be a level. Weight in a distant band can pull a mark far out, and the centre too.", "The shares of the highest filled and the lowest empty state are means over any states that are degenerate with them. Those within 0.3 eV can differ, since a flatter band nearby can outweigh that state.", "The rest of the states lies in shells that aren't named, such as most elements' outer s, or in no orbital, as between the atoms. Most metals' empty p shells aren't projected on, so their neighbours' counts and shares take in part of that weight.", "The d shell of Y is wide enough to take in part of the neighbours' states, so its weight in the filled states can be too high.", "These states are calculated without spin–orbit coupling, which would split In 5p and Pb 6p.", "The remaining notes are on the crystal's structure and ground state.", "The gap of a halide in r²SCAN+rVV10 is typically 25 to 35% too narrow, by our tests.", "With spin–orbit coupling a gap in r²SCAN+rVV10 is usually too narrow, so it needn't be nearer the real one than the gap without."], "values": {"filled_shells": {"Pb 6s": {"electrons_per_atom": 2.0, "centre_eV": -6.53, "lower_mark_eV": -8.1, "upper_mark_eV": -1.2}, "Pb 6p": {"electrons_per_atom": 1.2, "centre_eV": null, "lower_mark_eV": null, "upper_mark_eV": -2.6}, "Y 4d": {"electrons_per_atom": 1.6, "centre_eV": null, "lower_mark_eV": null, "upper_mark_eV": -1.9}, "In 5s": {"electrons_per_atom": 2.0, "centre_eV": -1.7, "lower_mark_eV": -4.3, "upper_mark_eV": -0.1}, "In 5p": {"electrons_per_atom": 0.7, "centre_eV": null, "lower_mark_eV": null, "upper_mark_eV": -2.3}, "Cl 3p": {"electrons_per_atom": 5.4, "centre_eV": -2.65, "lower_mark_eV": -3.8, "upper_mark_eV": -1.6}}, "shares_within_0.3_eV_of_the_valence_band_top_percent": {"In 5s": 54, "Cl 3p": 38, "Y 4d": 3, "Pb 6p": 1, "Pb 6s": 1, "the rest": 3}, "shares_within_0.3_eV_of_the_conduction_band_bottom_percent": {"Pb 6p": 37, "In 5p": 24, "Y 4d": 22, "Cl 3p": 7, "the rest": 10}, "shares_of_the_highest_filled_state_percent": {"In 5s": 48, "Cl 3p": 44, "Pb 6s": 3, "Pb 6p": 2, "Y 4d": 1, "the rest": 3}, "shares_of_the_lowest_empty_state_percent": {"Pb 6p": 53, "In 5p": 29, "Cl 3p": 8, "the rest": 10}}, "structure": {"cell": {"a": 7.281, "c": 12.566}, "sites": [["Pb", "2c", "1/3", "2/3", 0.25], ["Y", "2d", "2/3", "1/3", 0.25], ["In", "2b", 0, 0, 0], ["Cl", "12i", 0.0253, 0.3807, 0.6294]], "relaxed_in": "r²SCAN+rVV10", "starting_structure": "a calculated one from the Alexandria database"}, "ground_state": {"method": "r²SCAN+rVV10", "program": "our DFT code", "energy_above_hull_meV_per_atom": 55, "magnetic_order": "none"}, "notes_on_the_results": {"notes": ["Part of Pb 6p lies far down, among the s bands, which pull its lower mark down to −14.8 eV, and can pull its centre too, which comes out at −5.00 eV, so neither is given as a value.", "Part of Y 4d lies far down, among the s bands, which pull its lower mark down to −14.8 eV, and can pull its centre too, which comes out at −4.61 eV, so neither is given as a value.", "Part of In 5p lies far down, among the s bands, which pull its lower mark down to −14.9 eV, and can pull its centre too, which comes out at −5.35 eV, so neither is given as a value."]}, "run_times": {"this_property": ["Our DFT code, r²SCAN+rVV10 single point with density of states (18 atoms, 48 k-points, 405-point k-mesh for the density of states): 48 s on 16 vCPUs (Intel Xeon)."]}}